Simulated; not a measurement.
{"subject": "a clean grain boundary", "material": "Hf (hcp)", "boundary": "Σ7 (21-30)[0001] symmetric tilt boundary", "method": "Plane-wave PAW DFT in our DFT code, at 0 K, without vibrations or spin–orbit coupling. The cell is a periodic bicrystal of 50 atoms, with two equivalent boundaries about 13 Å apart. r²SCAN relaxed its atoms (to 0.01 eV/Å, from a shaken start in place of the program's test for saddles) and its third vector, with the other two held at r²SCAN's bulk lattice. The boundary's energy is the bicrystal's excess over the perfect crystal, on the same k-points in the plane. The work of separation is the energy to part one boundary into two faces in the same repeat, so it has no plastic work and no larger reconstruction. The faces are as the cut leaves them, and may keep part of the boundary. r²SCAN relaxed the faces on a coarser mesh, and their energy is on the bicrystal's. The values in PBEsol and RPBE are single points on r²SCAN's structures, scaled evenly to each method's own bulk volume. The bicrystal's mesh has 80 k-points, a Gaussian smearing of 0.15 eV is extrapolated to none, and the smooth cutoff's middle is 450 eV in r²SCAN, 450 eV in PBEsol and 450 eV in RPBE. The search for lower electronic states was on for these energies.", "search": "Potentials only proposed the structures. 1,652 trials, many with annealing, varied the grains' slide and the boundary's number of atoms, in repeats of up to 2 coincidence cells. Most ran on the learned potential NEP89, and the learned potential PET-MAD ranked the best. The first two searches, which were independent, ended on the same energy. r²SCAN relaxed 3 candidates, and this is the lowest that ended soundly, or the simplest within 0.003 J/m² plus 0.7% of it. The cut is the weakest that the potential found among 32 flat and wavy ones, with the two weakest compared in r²SCAN.", "lab_check": "This sort missed its lab check, of clean boundaries in metals. The median of three of our higher-energy boundaries stood for a polycrystal. The energies were measured hot, and ours are at 0 K. Works of separation are unchecked.", "our_tests": "These are of samples from all our crystals. Of 62 boundaries searched again, about three times as long and from other seeds, 4 fell by 3 to 5% in energy and no other by over 1%. In 30, grains 1.7 times as thick changed the energy by 1.3% on average (at most 6.5%), and the excess volume by 0.03 Å (10% of its mean). Relaxing 13 again, with no symmetry and the program's own tolerances and test for saddles, left 12 within 0.5%, while one grain of the other transformed. On six, VASP's r²SCAN was within 3% of our DFT code's in the work of separation, and in the energy within 4%, or 0.003 J/m² for a twin of 0.02.", "doubts": ["Some of these results are doubtful; see the notes after them."], "geometry": {"relation": "The upper grain is the lower one turned by 180° about the boundary's normal.", "disorientation_deg": 21.8, "lower_grain's_directions": {"x": "[0001]", "y": "[4-510]"}, "r²SCAN_lattice_constants_A": [3.198, 3.198, 5.047], "in_series": ["symmetric tilt about [0001], at 21.8° (the tilt angle, which is 0° on (11-20))", "twins by 180° about the boundary's normal"]}, "boundary_energy_J_m2": {"r²SCAN": 0.731, "PBEsol": 0.694, "RPBE": 0.687}, "work_of_separation_J_m2": {"r²SCAN": 3.47, "PBEsol": 3.57, "RPBE": 2.94}, "agreement": "The methods agree on the sign of the boundary's energy, and span 6% of r²SCAN's value. The methods agree on the sign of the work of separation, and span 18% of r²SCAN's value.", "r²SCAN_plain_faces": {"about": "r²SCAN relaxed the perfect crystal's slab, 14 Å thick or more and in its smallest repeat, at the flat cut on this plane that the potential found weakest. Where the grains' planes differ, it's the mean of their two slabs. The work to those faces is the work of that cleaving less the boundary's energy.", "work_of_cleaving_the_perfect_crystal_J_m2": 4.1, "work_of_separation_to_those_faces_J_m2": 3.37}, "r²SCAN_form": {"about": "A bond joins atoms within 3.84 Å. An atom is disturbed if its nearest shells, of twelve or more atoms, lie, as a root mean square, over a tenth of the shortest bond from their places in either grain. A hole's radius is the distance from its middle to the nearest nucleus. Counts are for one boundary.", "excess_volume_A3_per_A2": 0.06, "repeat_in_coincidence_cells": 1, "repeat's_area_A2": 42.7, "the_boundary's_plane_is": "a mirror", "disturbed_atoms_per_nm2": 25.8, "net_bonds_missing_per_nm2": 0.0, "bonds_cut_in_separation_per_nm2": 42.1, "shortest_distances_A": {"bicrystal": {"Hf–Hf": 2.83}, "bulk": {"Hf–Hf": 3.13}}, "roomiest_hole's_radius_A": {"bicrystal": 2.26, "bulk": 2.24}}, "r²SCAN_sites": {"about": "The 12 most disturbed of the boundary's unlike sites, and then the bulk's.", "columns": ["element", "height_over_the_boundary_A", "in_each_repeat", "bonds", "shortest_bond_A", "mean_bond_A", "voronoi_volume_A3"], "rows": [["Hf", 0.0, 1, 13, 2.83, 3.22, 22.0], ["Hf", 0.0, 1, 11, 2.91, 3.16, 22.8], ["Hf", 1.66, 2, 14, 2.99, 3.34, 24.8], ["Hf", 1.47, 2, 11, 2.94, 3.06, 20.9], ["Hf", 0.0, 1, 12, 2.98, 3.14, 21.9], ["Hf", 2.82, 2, 11, 2.83, 3.09, 21.5], ["Hf", 1.56, 2, 12, 3.03, 3.14, 21.8], ["Hf", 3.42, 2, 12, 3.07, 3.22, 23.5], ["Hf", 3.24, 2, 12, 3.06, 3.18, 22.6], ["Hf", 4.41, 2, 12, 2.99, 3.15, 21.8], ["Hf", 5.19, 2, 12, 3.09, 3.22, 23.4], ["Hf", 4.7, 2, 12, 3.09, 3.17, 22.5], ["Hf", "bulk", null, 12, 3.13, 3.16, 22.4]]}, "r²SCAN_other_forms": [{"repeat_in_coincidence_cells": 1, "boundary_energy_J_m2": 0.796, "excess_volume_A3_per_A2": 0.01}], "r²SCAN_structure": {"about": "The relaxed bicrystal, in Cartesian Å. One boundary lies at z = 13.15, and the other at about 0.", "cell": [[5.047, 0.0, 0.0], [0.0, 8.462, 0.0], [0.0, 0.0, 26.295]], "atoms": ["Hf 1.28 5.80 0.00", "Hf 3.79 4.21 0.00", "Hf 1.14 0.24 0.00", "Hf 3.79 1.47 1.47", "Hf 1.26 3.15 1.56", "Hf 3.80 6.95 1.66", "Hf 1.28 0.26 2.82", "Hf 3.78 3.96 3.24", "Hf 1.26 5.72 3.42", "Hf 3.78 0.89 4.41", "Hf 1.26 2.72 4.70", "Hf 3.78 6.37 5.19", "Hf 1.26 8.16 5.74", "Hf 3.78 3.32 6.46", "Hf 1.26 5.14 6.69", "Hf 3.79 0.30 7.41", "Hf 1.26 2.09 7.95", "Hf 3.79 5.74 8.45", "Hf 1.26 7.57 8.74", "Hf 3.78 2.75 9.72", "Hf 1.26 4.50 9.91", "Hf 3.76 8.20 10.32", "Hf 1.25 1.51 11.49", "Hf 3.78 5.31 11.59", "Hf 1.26 6.99 11.68", "Hf 3.77 2.66 13.15", "Hf 1.25 4.25 13.15", "Hf 3.91 8.22 13.15", "Hf 1.26 6.99 14.62", "Hf 3.78 5.31 14.70", "Hf 1.25 1.51 14.80", "Hf 3.76 8.20 15.97", "Hf 1.26 4.50 16.39", "Hf 3.78 2.75 16.57", "Hf 1.26 7.57 17.55", "Hf 3.79 5.74 17.84", "Hf 1.26 2.09 18.34", "Hf 3.79 0.30 18.89", "Hf 1.26 5.14 19.61", "Hf 3.78 3.32 19.83", "Hf 1.26 8.16 20.55", "Hf 3.78 6.37 21.10", "Hf 1.26 2.72 21.60", "Hf 3.78 0.89 21.89", "Hf 1.26 5.72 22.87", "Hf 3.78 3.96 23.06", "Hf 1.28 0.26 23.47", "Hf 3.80 6.95 24.64", "Hf 1.26 3.15 24.74", "Hf 3.79 1.47 24.82"]}, "notes_on_the_results": {"doubts": ["With all its atoms free, the cleaved cell's thin grains or its second boundary changed, and r²SCAN's work of separation was 3.29 J/m². So the half of it around that boundary was held, which can leave the work a few per cent high.", "On the final mesh the cleaved cell has a force of 0.3 eV/Å left, counting its held atoms.", "The grains are distorted even in their middles (an atom's neighbours lie up to 0.14 Å from their places), so the two boundaries interact. ", "Its other forms may differ from it only in their grains' thickness.", "In r²SCAN, PBEsol and RPBE the cleaved cell is spin-polarised."]}, "run_times": ["search for the boundary's low forms, on the learned potential NEP89 (in LAMMPS) and the learned potential PET-MAD, 2 runs: 326 to 336 s each on 16 vCPUs (AMD EPYC, Intel Xeon).", "r²SCAN relaxation of the bulk, in our DFT code (2 atoms): 24 s on 16 vCPUs (AMD EPYC).", "r²SCAN relaxation of one form of the boundary, with single points of it and of the perfect crystal, in our DFT code, 3 runs (48 to 50 atoms): 382 to 917 s each on 16 vCPUs (AMD EPYC 9755, Intel Xeon 6975P-C).", "r²SCAN single points of the bicrystal and the perfect crystal, in our DFT code (50 atoms): 613 s on 16 vCPUs (AMD EPYC).", "search for the weakest cut, on the learned potential PET-MAD, 2 runs (50 atoms): 39 to 72 s each on 16 vCPUs (AMD EPYC, Intel Xeon).", "r²SCAN relaxation and single point of the cleaved cell, in our DFT code, 2 runs (50 atoms): 5,199 to 13,131 s each on 16 vCPUs (Intel Xeon).", "r²SCAN relaxation and single point of the cleaved cell, in our DFT code, 3 runs (28 to 50 atoms): 26 to 113 s each on one H100.", "PBEsol relaxation of the bulk, in our DFT code (2 atoms): 19 s on 16 vCPUs (AMD EPYC).", "PBEsol single points of the bicrystal and the perfect crystal, in our DFT code (50 atoms): 24 s on one H100.", "PBEsol single point of the cleaved cell, in our DFT code (50 atoms): 43 s on one H100.", "RPBE relaxation of the bulk, in our DFT code (2 atoms): 31 s on 16 vCPUs (Intel Xeon).", "RPBE single points of the bicrystal and the perfect crystal, in our DFT code (50 atoms): 23 s on one H100.", "RPBE single point of the cleaved cell, in our DFT code (50 atoms): 29 s on one H100.", "r²SCAN single points of the bicrystal and the perfect crystal, in our DFT code (48 atoms): 38 s on one H100.", "search for the perfect crystal's weakest flat cut, on the learned potential PET-MAD (28 atoms): 22 s on 8 vCPUs (Intel Xeon)."]}